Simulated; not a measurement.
{"formula": "Ag2CuAsS4", "space_group": "I-4", "property": "point defect", "of": {"defect": "S vacancy"}, "method": {"name": "HSE06 supercell at one k-point, with the atoms held where r²SCAN left them after a search in PBEsol, and corrected for its size", "program": "VASP 6.6.1, with our DFT code for the band gap and the permittivities, and pydefect 0.10.1 for the correction", "known_error": "Seven anion vacancies' levels were 0.5 eV from measured ones on average."}, "notes": ["VASP then ran HSE06 on one of the defect's structures and on the perfect cell, with the atoms held. Those are the states that were stable in r²SCAN or might become so, and the hybrid hasn't tested any other charge. The valence-band top is the perfect cell's highest level, moved by r²SCAN's step from its k-point to the true top, and the gap of 1.3 eV is HSE06's by our DFT code.", "The remaining notes are on the crystal's structure and ground state.", "r²SCAN puts Cu's and Ag's filled d levels too high, so such a compound's gap is typically 0.6 to 1.1 eV too narrow, and can close."], "caution": "Some of these results are doubtful; see the notes after them.", "values": {"host_band_gap_eV": 1.34, "stable_charges": [0], "further_charges_may_be_stable": true, "transition_levels": []}, "structure": {"cell": {"a": 5.696, "c": 10.343}, "sites": [["Ag", "2a", 0, 0, 0], ["Ag", "2c", 0, 0.5, 0.25], ["Cu", "2b", 0, 0, 0.5], ["As", "2d", 0, 0.5, 0.75], ["S", "8g", 0.2045, 0.7426, 0.6251]], "relaxed_in": "r²SCAN", "starting_structure": "a calculated one from the Alexandria database"}, "ground_state": {"method": "r²SCAN", "program": "our DFT code", "energy_above_hull_meV_per_atom": 13, "magnetic_order": "none"}, "notes_on_the_results": {"notes": ["Charges from +2 to 0 were calculated, in a supercell of 48 atoms whose images lie 10.4 Å apart. There, at one mean-value k-point, away from Γ, VASP relaxed six defect structures with PBEsol, and then, with r²SCAN, the best at each charge that the defect held. A relaxation stops, often at its first step in the second functional, once it is predicted to gain under 4 meV more in the first or 8 meV in the second, and that gain is counted. One that runs out of steps may have up to 50 meV left. The size correction (after Kumagai and Oba) uses a static permittivity taken as 12.3 to 12.5 by axis. In our DFT code's perturbation theory with r²SCAN a polar vibration is too near zero in frequency to fix the permittivity, and that vibration is taken as real and very soft.", "The defect is neutral at every Fermi level, with no level found in the gap. No positive state was found to be stable in the gap. No negative state was found to be stable in the gap.", "Counting from the valence-band top, the study from r²SCAN's energies, in the same gap, has no level in the gap.", "At a charge of 0, its nearest As (at first 2.22 Å away) moves about 0.2 Å inwards, its nearest Cu (at first 2.28 Å away) moves about 0.75 Å outwards, and its 2 nearest Ag (at first 2.53 to 2.58 Å away) move about 0.65 Å outwards.", "No run was made at a negative charge, since the search stops where PBEsol shows no level of the defect's own for more electrons, so such a state isn't ruled out."]}, "run_times": {"this_property": ["Our DFT code, r²SCAN single point (8 atoms, 4×4×4 k-mesh): 7 s on 4 vCPUs (AMD EPYC).", "Our DFT code, HSE06 single point with band energies (8 atoms, 5×5×5 k-mesh, bands at 3 k-points): 78 s on 16 vCPUs (AMD EPYC).", "Our DFT code, r²SCAN single point with band energies (8 atoms, 5×5×5 k-mesh, bands at 4 k-points): 7 s on 4 vCPUs (AMD EPYC).", "Our DFT code, r²SCAN DFPT Γ-point phonons, permittivity and Born charges with their ground state (8 atoms, 245 k-points, 9×9×9 k-mesh for the density and further k-points of its own for the field's response): 98 s on 16 vCPUs (AMD EPYC).", "pydefect, finite-size charge corrections, 3 runs: 2 s each on 4 vCPUs (AMD EPYC), summing to 6 s.", "Its runs, timed or not, include those on the perfect crystal, and the semilocal search for the defect's structures."]}}